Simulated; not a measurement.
{"step": "Si–H + H in a bond of the channel → bare Si + H₂, in a cell of charge +1", "site": "a dangling bond on Si, backed by two Si and one O", "place": "1.2 Å into the Si from interface 1, Si(001) under SiO₂", "stack": "SiO₂ on Si(001)", "series": ["H that takes the H off one passivated site (at H133, a dangling bond on Si, backed by two Si and one O) in a stack of SiO₂ on Si(001), by that H", "the step X–H + H in a bond of the channel → bare X + H₂, in a cell of charge +1 (X is the site's own atom), at the dangling bonds in a stack of SiO₂ on Si(001)"], "model": "The clean cell has 258 atoms and is 12.2 × 12.2 Å in the plane. It repeats 18 Å of Si and 12 Å of amorphous SiO₂, with no vacuum. In the plane the Si has r²SCAN's lattice constant (a = 5.444 Å). The film is one small, fully bonded network of about 2.3 g/cm³, which stands in for the glass. The channel's atoms with one, two and three bonds to O number 2, 6 and 2 at interface 1, and 4, 5 and 2 at interface 2. The cell is one of 48 networks that were annealed by switching bonds under a model of springs, with six H atoms on chosen sorts of site. The learned potential PET-MAD relaxed the lowest, and r²SCAN chose among eight for a low energy, a clean gap, a small field in the channel and a usual density. The cell was aged until 47 anneals and pushes with PET-MAD proposed nothing that r²SCAN put 0.01 eV lower. r²SCAN then relaxed its atoms and its period. A real interface has many local structures, and this is only one.", "method": "Plane-wave PAW DFT in our DFT code, with waves that fade out about a cutoff of 510 eV and end at 561, the one k-point (¼, ¼, ¼) and 0.01 eV of Gaussian smearing. A model of springs sketched routes for this step, with its possible partners and the sides from which they meet. A learned potential followed those, and proposed 3 routes. The meta-GGA r²SCAN took a single point at each one's top, and relaxed the ends of each, with all atoms free in a fixed lattice. It ran a climbing-image nudged elastic band of five inner images on 2 of them, and the one with about the lowest top is given, with a preference for the named bonds and for low ends. The screened hybrid HSE06 then relaxed that route's ends and band again. The values in the double range-separated hybrid HISS are single points on HSE06's structures. A charge's periodic images are removed by this study's own solution of Komsa and Pasquarello's model for layered dielectrics. A band edge is the bulk's in the same functional, lined up by the potential in its layer. Every functional's start, top and end were solved with a search for lower electronic states. This is one step at one site of one model, and another mechanism can be lower. The energies have no vibrations, tunnelling or temperature.", "known_errors": "Against 10 measured activation energies of H₂'s reaction with dangling bonds and of the H's loss, with zero-point terms, HSE06 was 0.35 eV off on average (16% of their size). That missed our marks, but beat predicting no change between like cases. The others' mean misses were: HISS 0.36 eV (17%), r²SCAN 0.39 eV (18%). At the Si and Ge of a channel, its barriers counted from H₂ in the gas were on average 0.33 eV too low (21%), and its energies to free an H atom 0.48 eV too high (18%). Some of the measured barriers count from H₂ dissolved in the oxide, which could move that first error by 0.1 eV (6%) either way. Those are all in Si, SiGe, SiC or SiO₂, and no other material's, passivant's or step's energy was checked. This stack's HSE06 barrier for holes from Si into amorphous SiO₂, as a mean over its interfaces, is 0.74 eV (17%) under the median of 4 laboratories' measurements. This stack's HSE06 barrier for electrons from the valence edge of Si into amorphous SiO₂, as a mean over its interfaces, is 0.49 eV (12%) under the median of 2 laboratories' measurements. In 162 cases drawn at random, a wider search from another seed found a top over 0.1 eV lower in r²SCAN for 11, by up to 1.05 eV (65% of its barrier). In 124 cases, VASP's r²SCAN barrier on the same structures differed by 0.01 eV on average (0.9%). A site alone was relaxed once from the clean stack's structure, with no search for lower forms. ", "notes": ["In r²SCAN another route's start, with the reactants placed otherwise, lies 0.17 eV under this one's, so the barrier from there is that much higher."], "conventions": "The reaction energy is the end's less the start's. Each is this route's own local minimum, with the reactants or the products side by side, and their lowest form can lie well under it. Atoms keep their numbers in the clean stack, but for added ones and the site's own H, which follow those, and z runs across the layers. Each near atom is given in one periodic image, so a bond may cross the cell's edge. An IAO charge is an atom's charge in our DFT code's intrinsic atomic orbitals. This thin cell's gap is wider than the bulk's, so it can hold a carrier on atoms that it would leave in a thick layer.", "bonds_in_HSE06": {"broken": ["Si112–H260", "Si128–H259", "Si128–H260"], "formed": ["Si112–Si128", "H259–H260"]}, "barrier_eV": {"HSE06": 1.14, "HISS": 1.31, "r²SCAN": 1.11}, "reverse_barrier_eV": {"HSE06": 0.76, "HISS": 0.83, "r²SCAN": 0.71}, "reaction_energy_eV": {"HSE06": 0.38, "HISS": 0.48, "r²SCAN": 0.39}, "eV over the neutral dangling bond alone, H₂ in the gas and a hole at the valence edge of Si": {"start": {"HSE06": -0.71, "HISS": -0.96, "r²SCAN": -0.45}, "top": {"HSE06": 0.44, "HISS": 0.35, "r²SCAN": 0.66}, "end": {"HSE06": -0.33, "HISS": -0.48, "r²SCAN": -0.05}}, "agreement_of_the_functionals": {"spread_of_the_barrier": "0.20 eV, or 18% of HSE06's barrier", "all_give_the_reaction_energy_one_sign": true}, "paths": {"HSE06": {"distance_along_it_angstrom": [0.0, 0.69, 1.38, 2.6, 3.14, 3.74, 4.56], "uncorrected_energy_eV": [0.0, 0.21, 1.14, 0.39, 0.38, 0.38, 0.38], "lengths_angstrom": {"Si110–H260": [2.88, 3.04, 3.32, 4.23, 4.57, 4.51, 4.69], "Si112–Si128": [3.0, 2.72, 2.39, 2.29, 2.29, 2.29, 2.29], "Si112–H260": [1.62, 1.59, 2.01, 3.11, 3.4, 3.54, 3.72], "Si128–H259": [1.48, 1.48, 1.6, 2.22, 2.22, 2.36, 2.28], "Si128–H260": [1.61, 1.65, 1.6, 2.16, 2.26, 2.35, 2.23], "H259–H260": [2.27, 1.9, 1.12, 0.76, 0.76, 0.76, 0.76]}}, "r²SCAN": {"distance_along_it_angstrom": [0.0, 0.62, 1.42, 2.15, 2.9, 3.72, 4.46], "uncorrected_energy_eV": [0.0, 0.15, 1.11, 0.52, 0.41, 0.4, 0.39], "lengths_angstrom": {"Si110–H260": [2.89, 3.03, 3.33, 3.81, 4.4, 4.7, 4.62], "Si112–Si128": [3.02, 2.78, 2.38, 2.28, 2.29, 2.29, 2.28], "Si112–H260": [1.62, 1.59, 2.03, 2.74, 3.2, 3.65, 3.72], "Si128–H259": [1.48, 1.48, 1.61, 2.07, 2.32, 2.38, 2.45], "Si128–H260": [1.61, 1.64, 1.61, 1.98, 2.2, 2.44, 2.42], "H259–H260": [2.29, 1.98, 1.12, 0.77, 0.76, 0.75, 0.75]}}}, "hydrogen's_vibrations_in_r²SCAN": {"moving_atoms_with_all_others_held": ["H259", "H260"], "harmonic_modes_per_cm": {"start": [447, 627, 735, 1003, 1884, 2191], "top": ["1147i", 471, 660, 959, 1714, 1767], "end": [91, 170, 244, 314, 423, 4250]}, "zero_point_energy_to_add_eV": {"barrier": {"H": -0.082, "D": -0.058}, "reverse_barrier": {"H": 0.005, "D": 0.003}, "reaction_energy": {"H": -0.087, "D": -0.061}}}, "rates": {"about": "Estimates as (kT/h) exp(−barrier/kT), with any zero-point term above, and with no entropy or tunnelling. They are for atoms that already lie as at that end, so the supply of a reactant isn't in them. A barrier under 0.15 eV has none, nor has a path with no top between its ends, or an end that is held or that lies over a dip. The isotope ratio is from the harmonic partition functions of the modes above. An error of 0.1 eV is a factor of 18 at 125 °C, and of 6 at 400 °C.", "forward at 125 °C": {"log10_per_second": {"HSE06": -0.5, "HISS": -2.6, "r²SCAN": -0.1}, "spread_in_decades": 2.5, "rate_over_that_with_D_for_every_moving_H": 2.2}, "forward at 400 °C": {"log10_per_second": {"HSE06": 5.2, "HISS": 4.0, "r²SCAN": 5.5}, "spread_in_decades": 1.5, "rate_over_that_with_D_for_every_moving_H": 1.7}, "reverse at 125 °C": {"log10_per_second": {"HSE06": 3.2, "HISS": 2.3, "r²SCAN": 3.9}, "spread_in_decades": 1.6, "rate_over_that_with_D_for_every_moving_H": 2.2}, "reverse at 400 °C": {"log10_per_second": {"HSE06": 7.4, "HISS": 6.9, "r²SCAN": 7.8}, "spread_in_decades": 0.9, "rate_over_that_with_D_for_every_moving_H": 2.1}}, "electrons_in_HSE06": {"gap of Si, eV": 1.13, "start": {"iao_charges": {"H259": -0.08, "H260": -0.14, "Si128": 0.93, "Si110": 0.0, "Si112": 0.13}, "localised orbitals over the valence edge of Si": [{"eV": 1.13, "spin": "both", "filling": 0.0, "largest_shares": {"Si112": 0.16, "H260": 0.07, "Si128": 0.06, "Si92": 0.03}}]}, "top": {"iao_charges": {"H259": 0.0, "H260": 0.14, "Si128": 0.76, "Si110": 0.0, "Si112": -0.14}, "localised orbitals over the valence edge of Si": [{"eV": 1.16, "spin": "both", "filling": 0.0, "largest_shares": {"H260": 0.09, "Si117": 0.08, "Si128": 0.06, "H259": 0.04}}]}, "end": {"iao_charges": {"H259": 0.07, "H260": 0.04, "Si128": 0.83, "Si110": 0.01, "Si112": -0.15}, "localised orbitals over the valence edge of Si": [{"eV": 1.05, "spin": "both", "filling": 0.0, "largest_shares": {"Si128": 0.25, "Si117": 0.05, "H260": 0.05, "Si107": 0.04}}]}}, "ends_in_HSE06": {"start": [{"atom": "H259", "bonds_angstrom": {"Si128": 1.479}}, {"atom": "H260", "bonds_angstrom": {"Si128": 1.608, "Si112": 1.62}, "bond_angles_degrees": [137.2]}, {"atom": "Si128", "bonds_angstrom": {"H259": 1.479, "O181": 1.597, "H260": 1.608, "Si117": 2.307}, "bond_angles_degrees": [94.7, 101.8, 107.6, 112.4, 113.1, 122.9]}, {"atom": "Si110", "bonds_angstrom": {"Si112": 2.336, "Si93": 2.352, "Si99": 2.364, "Si119": 2.372}, "bond_angles_degrees": [100.5, 107.2, 111.5, 111.8, 112.5, 112.6]}, {"atom": "Si112", "bonds_angstrom": {"H260": 1.62, "Si101": 2.33, "Si110": 2.336, "Si123": 2.34}, "bond_angles_degrees": [91.6, 97.9, 103.7, 119.0, 120.0, 122.9]}], "end": [{"atom": "H259", "bonds_angstrom": {"H260": 0.759}}, {"atom": "H260", "bonds_angstrom": {"H259": 0.759}}, {"atom": "Si128", "bonds_angstrom": {"O181": 1.597, "Si112": 2.288, "Si117": 2.293}, "bond_angles_degrees": [111.0, 112.2, 126.0]}, {"atom": "Si110", "bonds_angstrom": {"Si112": 2.341, "Si93": 2.355, "Si99": 2.361, "Si119": 2.371}, "bond_angles_degrees": [103.6, 107.1, 110.6, 110.7, 112.1, 112.4]}, {"atom": "Si112", "bonds_angstrom": {"Si128": 2.288, "Si123": 2.341, "Si110": 2.341, "Si101": 2.359}, "bond_angles_degrees": [93.7, 101.3, 108.9, 111.4, 116.9, 121.1]}]}, "near_atoms_in_HSE06_angstrom": {"start": {"H260": [-0.08, -0.18, -0.74], "H259": [-1.34, -0.45, 1.14], "Si128": [-1.16, -1.2, -0.12], "Si112": [1.14, -0.24, -1.79], "O256": [2.28, 0.48, 1.1], "O181": [-0.28, -2.52, 0.08], "Si123": [2.9, -0.19, -0.25], "Si110": [0.37, 1.66, -2.91], "O216": [-1.89, 2.8, 1.36], "Si117": [-2.84, -1.47, -1.68], "Si119": [-0.19, 3.41, -1.42], "O182": [3.37, -1.66, 0.26], "Si129": [-2.23, 3.25, -0.17], "Si101": [1.52, -2.22, -2.98], "Si130": [0.15, -4.08, -0.22], "O213": [-0.55, 0.56, 4.07], "Si151": [0.4, 1.88, 4.13], "Si99": [-1.45, 0.99, -4.25], "O199": [-2.41, -1.34, 4.08], "Si113": [4.68, 0.81, -1.44], "Si107": [-2.14, -3.32, -2.97], "O239": [-4.22, -2.33, 1.08], "Si127": [-4.74, -1.57, -0.29], "Si162": [-2.02, 0.13, 4.61], "Si93": [2.26, 2.2, -4.2], "O221": [-3.14, 1.14, 4.04], "Si92": [3.37, -1.51, -4.28], "Si109": [-0.77, 5.19, -2.89]}, "top, those over 0.1 Å from the start": {"H260": [0.0, 0.0, 0.0], "H259": [-0.93, -0.13, 0.62], "Si128": [-0.88, -1.21, -0.57], "Si112": [1.01, -0.3, -1.71]}, "end, those over 0.1 Å from the start": {"H260": [-1.42, -0.14, 1.09], "H259": [-0.68, -0.18, 1.27], "Si128": [-0.8, -1.25, -0.74], "Si112": [1.03, -0.28, -1.71], "O181": [-0.39, -2.56, 0.07]}}, "other_routes_in_r²SCAN": ["Its top lies 0.02 eV over the given one's."], "run_times": ["r²SCAN relaxation in our DFT code (258 atoms): 66 s on 16 vCPUs (AMD EPYC).", "r²SCAN single point with a search for lower states in our DFT code, 5 runs (257 to 259 atoms): 119 to 373 s each on 16 vCPUs (AMD EPYC, Intel Xeon).", "sketches of the reaction's routes from a model of springs: 4 s on 2 vCPUs (AMD EPYC).", "searches for saddles and their ends with a learned potential, and not DFT (259 atoms): 52 s on one shared H100.", "r²SCAN single point in our DFT code, 3 runs (259 atoms): 44 to 149 s each on 16 vCPUs (AMD EPYC, Intel Xeon).", "r²SCAN relaxation of a reaction's end in our DFT code, 7 runs (257 to 259 atoms): 82 to 208 s each on 16 vCPUs (AMD EPYC, Intel Xeon, Intel Xeon 6975P-C).", "r²SCAN elastic band in our DFT code, 2 runs (259 atoms): 1,211 to 1,491 s each on 16 vCPUs (Intel Xeon, Intel Xeon 6975P-C).", "HSE06 relaxation in our DFT code (258 atoms): 20 s on one H100.", "HSE06 single point with a search for lower states in our DFT code, 2 runs (257 to 258 atoms): 34 s each on one H200.", "HSE06 relaxation of a reaction's end in our DFT code, 2 runs (259 atoms): 254 to 984 s each on 16 vCPUs (Intel Xeon).", "HSE06 elastic band in our DFT code (259 atoms): 2,193 s on 32 vCPUs (AMD EPYC).", "HSE06 single point with a search for lower states in our DFT code, 3 runs (259 atoms): 557 to 1,228 s each on 32 vCPUs (AMD EPYC, Intel Xeon).", "HSE06 relaxation of a reaction's end in our DFT code (257 atoms): 23 s on one H200.", "HISS single point with a search for lower states in our DFT code, 3 runs (259 atoms): 613 to 1,983 s each on 32 vCPUs (AMD EPYC, Intel Xeon).", "HISS single point with a search for lower states in our DFT code, 2 runs (257 to 258 atoms): 53 to 60 s each on one H200.", "r²SCAN displacements of hydrogen in our DFT code, 3 runs (259 atoms): 449 to 695 s each on 16 vCPUs (Intel Xeon)."]}